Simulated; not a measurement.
{"formula": "Ba2CaIr", "space_group": "Immm", "property": "Mössbauer parameters", "of": {"nucleus": "193Ir"}, "method": {"name": "r²SCAN+rVV10", "program": "dft", "known_error": "These runs use's own PAW data, which differ from the ground state's."}, "notes": ["Spin–orbit coupling is left out, which can move the gradients at and beside Ir. In our tests it moved some heavy elements' by next to nothing, and Bi's in Bi₂Se₃ by over half."], "values": {"sites": {"Ir": {"isomer_shift_mm_per_s": 3.12, "quadrupole_splitting_mm_per_s": 1.84, "Vzz_1e21_V_per_m2": 11.7, "asymmetry": 0.3, "Vzz_axis": "along a"}}}, "structure": {"cell": {"a": 4.52, "b": 5.678, "c": 13.158}, "sites": [["Ba", "4i", 0, 0, 0.3503], ["Ca", "2a", 0, 0, 0], ["Ir", "2d", 0.5, 0, 0.5]], "relaxed_in": "r²SCAN+rVV10", "starting_structure": "a calculated one from the Alexandria database"}, "ground_state": {"method": "r²SCAN+rVV10", "program": "dft", "energy_above_hull_meV_per_atom": 48, "magnetic_order": null}, "notes_on_the_results": {"notes": ["The parameters are for atoms at rest. Velocities are for the γ ray of 73 keV. The splitting has the sign of eQVzz, for the ground level's tabulated quadrupole moment Q of +751 mb (Stone, IAEA, INDC(NDS)-0833, 2021).", "By Löwdin's projections in the DFT code, Ir's d orbitals hold 8.37 electrons, and dxy + dx²−y² − (dxz + dyz)/2 − dz² is +0.03, with z along the axis of Vzz. These counts move charge from anions to cations, so they compare only between sites with like neighbours, and to about 0.03 electron. A positive imbalance makes Vzz more positive, but uneven p orbitals, which aren't counted, often outweigh it.", "The isomer shift is against Ir metal, from the density at the nucleus by a straight line that is fitted to the measured shifts of 7 sites. So few sites make the known error itself unsure, and five of them are complex ions, which we calculated in salts of our own choice."]}, "run_times": {"this_property": ["r²SCAN+rVV10 single point with electric field gradients (4 atoms, 6,000 k-points): 5.4 min on 4 vCPUs (Intel Xeon).", "r²SCAN+rVV10 single point with electric field gradients on a coarser k-mesh as a check (4 atoms, 2,560 k-points): 80 s on 4 vCPUs (Intel Xeon).", "r²SCAN+rVV10 single point (4 atoms, 1,296 k-points): 14 s on 16 vCPUs (AMD EPYC).", "Together these used 31 vCPU-minutes."]}}